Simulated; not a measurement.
{"formula": "YScPtAg", "space_group": "P4mm", "property": "orbital make-up of the electronic states", "method": {"name": "r²SCAN, with Löwdin's projections of the states", "program": "our DFT code", "known_error": "In our tests on 61 crystals, our DFT code and VASP agreed within 0.05 eV on a centre and 1 point on a share nine times in ten, but another choice of orbitals often changes a share by 10 to 60% of itself, and typically moves a centre by 0.1 eV, or by 0.3 for an early metal's d and 0.7 for a metal's p."}, "notes": ["Our DFT code projects the states on free atoms' orbitals, made orthogonal by Löwdin's method, and our own script averages over energy, so counts and shares are approximate.", "A shell's centre is the mean energy of the middle 80% of its filled states, over all its element's atoms, and its marks are the means around their 10% and 90% points. Its count includes its share of the bonds, so a formally empty shell has one too.", "Energies are from the Fermi level, and states are counted down to −12 eV, or −17 for Y 4d and Sc 3d. A shell may have gaps between its marks, so its centre is a mean and needn't be a level. Weight in a distant band can pull a mark far out, and the centre too.", "Densities of states are of both spins, and are converged to about 5%, except beside narrow peaks and in dips. Those at the Fermi level are averaged over about 0.1 eV, so beside a steep edge they take in its tail.", "The rest of the states lies in shells that aren't named, such as most elements' outer s, or in no orbital, as between the atoms. Most metals' empty p shells aren't projected on, so their neighbours' counts and shares take in part of that weight.", "The d shells of Y and Sc are wide enough to take in part of the neighbours' states, so their weight in the filled states and at the Fermi level can be too high.", "These states are calculated without spin–orbit coupling, which would split Pt 5d."], "values": {"filled_shells": {"Y 4d": {"electrons_per_atom": 2.1, "centre_eV": -2.44, "lower_mark_eV": -5.2, "upper_mark_eV": -0.3}, "Sc 3d": {"electrons_per_atom": 1.8, "centre_eV": -2.38, "lower_mark_eV": -5.2, "upper_mark_eV": -0.2}, "Pt 5d": {"electrons_per_atom": 9.0, "centre_eV": -3.63, "lower_mark_eV": -4.6, "upper_mark_eV": -2.3}, "Ag 4d": {"electrons_per_atom": 9.7, "centre_eV": -5.31, "lower_mark_eV": -5.7, "upper_mark_eV": -4.5}}, "states_at_the_fermi_level_per_eV_per_atom": 0.76, "mean_states_per_eV_per_atom_in_ranges_from_the_fermi_level": {"−1.5 to 0 eV": 0.49, "−0.3 to 0 eV": 0.69, "0 to 0.3 eV": 0.69, "0 to 1.5 eV": 0.9}, "shares_at_the_fermi_level_percent": {"Y 4d": 29, "Sc 3d": 28, "Pt 5d": 8, "Ag 4d": 3, "the rest": 32}, "states_at_the_fermi_level_per_eV_per_atom_of_its_element": {"Y 4d": 0.89, "Sc 3d": 0.86, "Pt 5d": 0.25, "Ag 4d": 0.076}}, "structure": {"cell": {"a": 3.428, "c": 7.007}, "sites": [["Y", "1a", 0, 0, 0], ["Sc", "1a", 0, 0, 0.4689], ["Pt", "1b", 0.5, 0.5, 0.2597], ["Ag", "1b", 0.5, 0.5, 0.7084]], "relaxed_in": "r²SCAN", "starting_structure": "a calculated one from the Alexandria database"}, "ground_state": {"method": "r²SCAN", "program": "our DFT code", "energy_above_hull_meV_per_atom": 56, "magnetic_order": "none"}, "notes_on_the_results": {"notes": ["Within 1.5 eV of the Fermi level the density of states, per eV and atom and averaged over about 0.1 eV, is highest (1.40) at the upper end of that range. Within 1.5 eV of the Fermi level it is lowest (0.20) at the lower end of that range."]}, "run_times": {"this_property": ["Our DFT code, r²SCAN single point with density of states (4 atoms, 500 k-points, 3,610-point k-mesh for the density of states): 33 s on 4 vCPUs (AMD EPYC)."]}}